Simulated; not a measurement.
{"formula": "CaHfO3", "space_group": "Pnma", "property": "infrared spectrum", "method": {"name": "r²SCAN, from the harmonic vibrations at Γ and the Born charges", "program": "dft", "known_error": "In our tests of r²SCAN on 200 measured infrared and Raman lines of 41 crystals, half of the frequencies were within 1.6% and nine in ten within 7%, soft ones worst, but no intensity was compared with a measurement."}, "notes": ["By symmetry, the optical modes are 7Ag + 5B1g + 7B2g + 5B3g, seen in Raman spectra alone; 9B1u + 7B2u + 9B3u, seen in infrared spectra alone; and 8Au, seen in neither.", "The lines are at their harmonic, transverse frequencies. Stability away from Γ wasn't calculated. Only some are described one by one, mostly the strongest. Intensities are areas, averaged over directions and for a mole of the formula as it's written. A relative one has the largest as 100, and is null where symmetry forbids the line. Brackets give the direction of the field that is absorbed. Only the main shares of the kinetic energy are given. A line with no motion named may still stretch bonds.", "The values leave out spin–orbit coupling.", "The remaining notes are on the crystal's structure and ground state.", "The gap in r²SCAN is typically 20 to 30% too narrow, by our tests."], "caution": "Some of these results are doubtful; see the notes after them.", "structure": {"cell": {"a": 5.734, "b": 7.969, "c": 5.556}, "sites": [["Ca", "4c", 0.0501, 0.25, 0.4873], ["Hf", "4a", 0, 0, 0], ["O", "4c", 0.4618, 0.25, 0.6038], ["O", "8d", 0.2011, 0.5548, 0.6985]], "relaxed_in": "r²SCAN", "starting_structure": "a calculated one from the Materials Project"}, "values": {"infrared_active_lines": 25, "strongest_line_cm-1": 516, "its_intensity_km_per_mol": 556, "total_intensity_km_per_mol": 5418, "highest_polar_longitudinal_frequency_cm-1": 718, "lines": [{"frequency_cm-1": 86, "symmetry": "Au", "relative_intensity": null, "raman_active": false, "kinetic_energy": "Hf 79%, O 17%"}, {"frequency_cm-1": 186, "symmetry": "B1u (∥ c)", "relative_intensity": 86, "raman_active": false, "kinetic_energy": "O 48%, Hf 38%"}, {"frequency_cm-1": 245, "symmetry": "B3u (∥ a)", "relative_intensity": 96, "raman_active": false, "kinetic_energy": "O 79%, Ca 17%"}, {"frequency_cm-1": 252, "symmetry": "B3u (∥ a)", "relative_intensity": 96, "raman_active": false, "kinetic_energy": "O 74%, Hf 25%"}, {"frequency_cm-1": 317, "symmetry": "B2u (∥ b)", "relative_intensity": 97, "raman_active": false, "kinetic_energy": "O 81%"}, {"frequency_cm-1": 331, "symmetry": "B1u (∥ c)", "relative_intensity": 68, "raman_active": false, "kinetic_energy": "O 66%, Ca 17%, Hf 17%"}, {"frequency_cm-1": 516, "symmetry": "B3u (∥ a)", "relative_intensity": 100, "raman_active": false, "kinetic_energy": "O 99%", "motion": "stretches Hf–O"}, {"frequency_cm-1": 521, "symmetry": "B2u (∥ b)", "relative_intensity": 88, "raman_active": false, "kinetic_energy": "O 99%", "motion": "stretches Hf–O"}, {"frequency_cm-1": 540, "symmetry": "B1u (∥ c)", "relative_intensity": 74, "raman_active": false, "kinetic_energy": "O 99%", "motion": "stretches Hf–O"}, {"frequency_cm-1": 794, "symmetry": "B3g", "relative_intensity": null, "raman_active": true, "kinetic_energy": "O 100%", "motion": "stretches Hf–O"}], "all_absorbing_lines_cm-1": [88, 113, 118, 129, 166, 177, 181, 186, 198, 243, 244, 245, 252, 265, 298, 317, 331, 356, 390, 400, 468, 496, 516, 521, 540], "their_relative_intensities": [16, 6, 5, 44, 14, 0, 57, 86, 0, 32, 12, 96, 96, 4, 2, 97, 68, 55, 7, 0, 12, 3, 100, 88, 74]}, "ground_state": {"method": "r²SCAN", "program": "dft", "energy_above_hull_meV_per_atom": 0, "magnetic_order": "none"}, "notes_on_the_results": {"notes": ["The second strongest line, at 317 cm⁻¹, is 97% as strong as the strongest, so a small error could make them change places.", "The Born charges, as means over directions and each element's atoms, are 2.41 for Ca, 5.52 for Hf and −2.64 for O."]}, "run_times": {"this_property": ["r²SCAN DFPT Γ-point phonons, permittivity and Born charges with their ground state (20 atoms, 36 k-points, 144-point k-mesh for the field's response in a reduced basis): 7.0 min on 16 vCPUs (Intel Xeon)."]}}